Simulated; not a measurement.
{"formula": "C8H5NO6", "space_group": "C2/c", "property": "electric field gradients and quadrupole couplings", "method": {"name": "r²SCAN+rVV10", "program": "dft", "known_error": "In our tests on 74 crystals, 83 quadrupole couplings of various elements lay typically 10% from the measured ones, and within 25% four times in five, though small ones can be far off."}, "notes": ["The gradients are for atoms at rest. Vzz is the tensor's principal value of largest size. A coupling is the size of eQVzz/h, for the isotope's tabulated quadrupole moment Q (Stone, IAEA, INDC(NDS)-0833, 2021). A site's number counts its element's sites in the structure's order.", "Our tests had no ²H, and no ¹⁴N in a molecule. Where water or a CH₃, NH₃ or NH₄ group turns, a measured coupling is an average, and can be far smaller.", "The remaining notes are on the crystal's structure and ground state.", "In a crystal of molecules, the gap in r²SCAN+rVV10 was typically 35 to 45% narrower than by G₀W₀ in our tests."], "caution": "Some of these results are doubtful; see the notes after them.", "values": {"sites": {"C1": {"Vzz_1e21_V_per_m2": -2.87, "asymmetry": 0.43}, "C2": {"Vzz_1e21_V_per_m2": 3.46, "asymmetry": 0.14}, "C3": {"Vzz_1e21_V_per_m2": 3.96, "asymmetry": 0.24}, "C4": {"Vzz_1e21_V_per_m2": 1.61, "asymmetry": 0.81}, "C5": {"Vzz_1e21_V_per_m2": 3.45, "asymmetry": 0.72}, "H1": {"Vzz_1e21_V_per_m2": 2.84, "asymmetry": 0.05, "isotope": "2H", "quadrupole_coupling_size_MHz": 0.196, "highest_NQR_line_MHz": 0.15}, "H2": {"Vzz_1e21_V_per_m2": 2.25, "asymmetry": 0.17, "isotope": "2H", "quadrupole_coupling_size_MHz": 0.155, "highest_NQR_line_MHz": 0.123}, "H3": {"Vzz_1e21_V_per_m2": 2.84, "asymmetry": 0.03, "isotope": "2H", "quadrupole_coupling_size_MHz": 0.196, "highest_NQR_line_MHz": 0.149}, "O1": {"Vzz_1e21_V_per_m2": 12.5, "asymmetry": 0.13, "isotope": "17O", "quadrupole_coupling_size_MHz": 7.75, "highest_NQR_line_MHz": 2.32}, "O2": {"Vzz_1e21_V_per_m2": -21.7, "asymmetry": 0.61, "isotope": "17O", "quadrupole_coupling_size_MHz": 13.4, "highest_NQR_line_MHz": 3.8}, "O3": {"Vzz_1e21_V_per_m2": -13.1, "asymmetry": 0.37, "isotope": "17O", "quadrupole_coupling_size_MHz": 8.13, "highest_NQR_line_MHz": 2.38}, "N": {"Vzz_1e21_V_per_m2": -2.07, "asymmetry": 0.11, "Vzz_axis": "along b", "isotope": "14N", "quadrupole_coupling_size_MHz": 1.02, "highest_NQR_line_MHz": 0.796}}}, "structure": {"cell": {"a": 5.389, "b": 14.28, "c": 10.939, "beta": 100.2}, "sites": [["C", "4e", 0, 0.0669, 0.25], ["C", "4e", 0, 0.2604, 0.25], ["C", "8f", 0.1475, 0.2119, 0.1797], ["C", "8f", 0.148, 0.1141, 0.1776], ["C", "8f", 0.1976, 0.437, 0.9004], ["H", "4e", 0, 0.3361, 0.25], ["H", "8f", 0.0606, 0.4228, 0.5022], ["H", "8f", 0.2638, 0.2496, 0.1253], ["O", "8f", 0.0349, 0.3841, 0.9437], ["O", "8f", 0.1703, 0.075, 0.8196], ["O", "8f", 0.2231, 0.4784, 0.4205], ["N", "4e", 0, 0.9636, 0.25]], "relaxed_in": "r²SCAN+rVV10", "starting_structure": "a measured one from the Crystallography Open Database"}, "ground_state": {"method": "r²SCAN+rVV10", "program": "dft", "energy_above_hull_meV_per_atom": 345, "magnetic_order": "none"}, "notes_on_the_results": {"notes": ["By Löwdin's projections, N's p orbital along the axis of Vzz holds 1.12 electrons, and the two across it 1.05 each on average. These counts move charge from anions to cations, so they compare only between sites with like neighbours, and to about 0.03 electron. In our tests an imbalance of under 0.2 electron followed the gradient poorly.", "Where the asymmetry is near 1, Vzz's sign and axis say little."]}, "run_times": {"this_property": ["r²SCAN+rVV10 single point with electric field gradients (40 atoms, 108 k-points): 8 s on 16 vCPUs (AMD EPYC).", "r²SCAN+rVV10 single point (40 atoms, 108 k-points): 34 s on 16 vCPUs (Intel Xeon).", "Together these used 11 vCPU-minutes."]}}